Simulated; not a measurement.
{"formula": "K3AuI2", "space_group": "Immm", "property": "effective masses", "method": {"name": "r²SCAN+rVV10 without spin–orbit coupling or phonons, as the bare bands' conductivity masses, averaged over each edge's carriers at 300 K", "program": "The DFT code and BoltzTraP2 26.3.1", "known_error": "We have no test on bands as narrow as its holes', whose masses depend strongly on the functional, and whose real carriers often hop as small polarons, while in our tests the electrons' masses of 12 semiconductors were 8% off HSE06's."}, "notes": ["A carrier's mass is the harmonic mean over directions.", "The distance to the next band is the least at one k-point, among the states within 0.1 eV of the edge.", "Spin–orbit coupling on its heavy atoms can change the masses markedly.", "Values are capped at 50 mₑ. A heavier mass is only rough, and the interpolation's noise can make it far too light.", "Coordinates of k are in the reciprocal axes of the conventional cell.", "The remaining notes are on the crystal's structure and ground state.", "In our tests on compounds of Rh, Ir, Pd, Pt or Au with oxygen or a halogen, the gap in r²SCAN+rVV10 was typically 30 to 50% narrower than HSE06's, which may itself be too wide."], "values": {"electron_mass_mₑ": 1.1, "electron_masses_by_direction_mₑ": {"along a": 0.37, "along b": 23, "along c": 30}, "electron_density_of_states_mass_mₑ": 5.7, "effective_density_of_conduction_states_at_300_K_per_cm3": 3.4e+20, "conduction_bottom_at": "near k = (0.5, 0.25, 0)", "distance_to_the_next_conduction_band_eV": 0.73, "hole_mass_mₑ": 7.3, "hole_masses_by_direction_mₑ": {"along a": 2.9, "along b": 19, "along c": "over 50"}, "hole_density_of_states_mass_mₑ": 10, "effective_density_of_valence_states_at_300_K_per_cm3": 8.3e+20, "valence_top_at": "zone-boundary point k = (0.5, 0.5, 0.5)", "distance_to_the_next_valence_band_eV": 0.52}, "structure": {"cell": {"a": 4.854, "b": 6.89, "c": 14.577}, "sites": [["K", "2a", 0, 0, 0], ["K", "4i", 0, 0, 0.3421], ["Au", "2d", 0.5, 0, 0.5], ["I", "4j", 0.5, 0, 0.169]], "relaxed_in": "r²SCAN+rVV10", "starting_structure": "a calculated one from the Alexandria database"}, "ground_state": {"method": "r²SCAN+rVV10", "program": "dft", "energy_above_hull_meV_per_atom": 53, "magnetic_order": "none"}, "notes_on_the_results": {"notes": ["Holes, whose edge lies at the zone-boundary point k = (0.5, 0.5, 0.5): 2.88 mₑ along a, 18.7 along b and 110 along c, with a harmonic mean of 7.32. Their density-of-states mass, with all bands and valleys, is 10.3 mₑ. At the edge's own wavevector, the next band lies 0.76 eV lower. Among the states within 0.1 eV of the edge, that vertical distance falls to about 0.52 eV."]}, "run_times": {"this_property": ["r²SCAN+rVV10 single point with band energies, 2 runs (6 atoms, 48 k-points): 10 s (bands at 1 k-point) and 12 s (bands at 42 k-points) on 4 vCPUs (Intel Xeon).", "r²SCAN+rVV10 single point with band energies, 5 runs (6 atoms, 48 k-points): from 10 s (bands at 320 k-points) to 13 s (bands at 256 k-points) on 16 vCPUs (Intel Xeon), summing to 57 s.", "BoltzTraP2, band interpolation and Boltzmann transport (6 atoms, 4 bands, 764 irreducible k-points): 21 s on 4 vCPUs (AMD EPYC).", "Together these used 18 vCPU-minutes."]}}